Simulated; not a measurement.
{"material": "amorphous SiO₂/largely crystalline HfO₂ with an oxide layer of 75% Nd and 25% Dy", "family": "dipole layers between amorphous silica and largely crystalline hafnia", "design": {"dopant": "Dy", "codopant": "Nd", "share": 75}, "added_cations_1e14_per_cm2": {"Dy": 1.81, "Nd": 5.44}, "method": "Learned potentials made this structure. NEP89 quenched the two films, and PET-MAD relaxed them, and then, with every mass set to 25 u, melted the middle of the stack at 5000 K, held it at 3200 K for 4.5 ps, cooled it to 1400 K in 9 ps and then to 100 K, and relaxed it. r²SCAN in our DFT code at 500 eV (PAW, Γ point, dipole correction) then relaxed it for up to 12 steps, towards 0.12 eV/Å. Atoms tagged 0 stayed where the potentials put them, and those tagged 2 moved as one body. The undoped stacks' and crystalline oxides' values were calculated beforehand in our DFT code, with the same PAW files. A threshold shift is the vacuum step of a blank, which is the same stack with a layer of HfO₂, less this stack's. The learned potential is poor for open 4f shells, so it melted Y in place of Dy, and only the DFT relaxation tells the two apart. There Dy is trivalent, with its 4f electrons held in the core, so their levels are left out of the gap. The learned potential is poor for open 4f shells, so it melted La in place of Nd, and only the DFT relaxation tells the two apart. There Nd is trivalent, with its 4f electrons held in the core, so their levels are left out of the gap.", "check_against_measurements": "This method missed its check: for six elements, differences between mean shifts were 0.32 V off, where 0.25 was allowed and predicting no change gives 0.44. That supports a large change's direction, and not its size. The other quantities are unchecked. Measured with Dy alone, in other stacks: about −0.25 V from a 1 nm cap, of which an unknown share reached the interface (Van Elshocht et al., Journal of Vacuum Science and Technology B 27, 209, 2009). No measured shift was compared for Nd.", "limits": "There is no silicon channel, gate metal or fixed charge, and the layer was put at the interface by hand. The potentials have no explicit long-range electrostatics. PET-MAD's energies favour large dipoles more than r²SCAN's do, so it probably exaggerates differences between layers. The slab's free faces can set its gap. The melt's height is fixed by an assumed volume for each oxide, which the added thickness mostly repeats.", "note": "This is one small glass. Its step scatters from glass to glass by 0.6 to 1.2 V, depending on the layer, so only the mean of many is a prediction. A state's shares are as our DFT code divides it among the atoms, and another division would give other shares.", "caution": "Some of these results are doubtful; see the notes after them.", "zero_of_the_shifts": "The blank only adds HfO₂ to HfO₂, which should shift nothing, yet its vacuum step lies 0.26 ± 0.05 V from that of the stack with no layer, for an unknown cause. So the zero of these shifts is unsure by about that much, and those from the blank were mostly more negative than the measured ones.", "threshold_shift_of_all_cells_V": {"mean": -0.584, "standard_error": 0.072, "cells": 128, "mean_from_the_stack_with_no_layer": -0.319}, "r2SCAN": {"vacuum_step_hafnia_less_silica_eV": -1.916, "slab_gap_eV": 3.958, "highest_filled_state_shares": {"O": 0.94, "Si": 0.04, "Hf": 0.0, "Nd": 0.02, "Dy": 0.0}, "lowest_empty_state_shares": {"O": 0.42, "Si": 0.01, "Hf": 0.14, "Nd": 0.27, "Dy": 0.16}, "threshold_shift_V": 0.139, "largest_force_left_eV_per_angstrom": 0.097, "dopants": {"Dy": {"effective_coordination_number": 5.67, "oxygen_bond_angstrom": 2.28, "share_of_its_oxygens_on_Si": 0.3, "share_of_its_oxygens_on_Hf": 0.6}, "Nd": {"effective_coordination_number": 4.79, "oxygen_bond_angstrom": 2.351, "share_of_its_oxygens_on_Si": 0.68, "share_of_its_oxygens_on_Hf": 0.4}}, "Si_O_Si_bridges": 39, "oxygens_on_one_Si": 18, "O_O_bonds": 0}, "structure_from_the_learned_potentials": {"cell_angstrom": [10.5, 10.5, 30.0], "elements": "O O Si O Si Si Si O O O O Si O O O O O O O Si O Si O Si O Si Si O O Si O Si O O O O O Si O O Si O Si Si O O Si O O O O Si Si O O O Si O Si O O O O O O O O Si O Si Si O O O O O Hf O O Hf Hf Hf O O Hf O O O O O Hf O O Hf Hf Hf Hf O O O O O Hf O Hf O O O Hf O O O O O O O Hf Hf Hf Hf Hf O Hf Hf O O O O O O Hf O O Hf O O O Hf O O Hf O O O O O O O Nd O O Dy Nd Nd O Nd O O Dy Nd O O O Nd", "tags": "10101110010010010110101010010010010000111011101000000100111001110110001011212111111121122221121212111121122121122222111111212111111121111221111111111111111111111111", "positions_angstrom": [[3.363, 1.366, 10.182], [4.858, 1.587, 7.79], [5.087, 6.943, 9.678], [4.294, 5.002, 6.869], [10.405, 1.592, 12.755], [2.6, 1.698, 11.596], [3.092, 9.394, 12.658], [9.667, 4.363, 6.273], [8.791, 8.791, 8.416], [10.408, 3.187, 13.287], [9.619, 6.216, 7.936], [8.195, 3.984, 6.894], [4.462, 6.134, 10.919], [8.882, 0.385, 5.322], [7.023, 5.058, 6.538], [9.526, 3.996, 10.997], [2.601, 3.229, 6.057], [0.964, 1.507, 11.509], [7.501, 2.399, 10.421], [2.325, 1.642, 6.158], [1.947, 8.519, 11.968], [7.65, 1.052, 6.168], [3.615, 6.42, 13.963], [9.894, 7.629, 8.673], [6.777, 9.42, 15.709], [5.708, 5.776, 7.126], [1.197, 8.036, 6.397], [0.448, 5.716, 12.466], [0.794, 8.129, 7.994], [0.125, 5.529, 6.843], [6.074, 8.085, 10.386], [8.999, 10.402, 8.422], [2.305, 1.253, 7.761], [5.058, 2.265, 14.79], [0.942, 1.291, 5.415], [7.701, 0.554, 7.72], [5.988, 5.991, 8.713], [3.509, 1.893, 8.668], [6.695, 0.06, 11.156], [7.176, 8.731, 12.866], [6.531, 2.887, 14.412], [0.524, 9.231, 5.544], [6.129, 9.13, 11.638], [7.412, 8.463, 14.529], [3.864, 7.972, 16.259], [8.339, 3.732, 8.491], [2.988, 7.499, 14.979], [3.242, 3.494, 8.677], [4.696, 9.592, 7.234], [5.389, 7.23, 6.464], [7.774, 2.646, 6.115], [4.857, 0.524, 6.532], [4.173, 8.086, 7.141], [7.242, 5.049, 10.711], [3.883, 7.493, 8.635], [3.593, 0.827, 5.549], [8.12, 3.873, 10.112], [4.964, 9.946, 17.891], [9.804, 4.545, 12.511], [1.544, 5.079, 7.503], [6.196, 0.616, 5.634], [8.918, 1.087, 12.333], [6.697, 3.184, 12.877], [9.998, 7.488, 10.274], [0.556, 6.672, 5.776], [9.086, 0.33, 9.964], [2.97, 9.032, 14.264], [10.387, 0.167, 5.902], [2.803, 8.039, 6.281], [2.924, 4.26, 7.272], [8.006, 1.008, 10.983], [10.269, 0.291, 7.512], [5.007, 2.676, 21.556], [8.584, 0.793, 21.82], [6.112, 4.415, 22.854], [0.528, 4.343, 20.497], [1.837, 6.161, 23.831], [5.074, 6.236, 21.415], [2.312, 0.692, 16.049], [1.653, 6.108, 20.115], [3.745, 8.153, 18.249], [1.778, 2.749, 19.885], [6.307, 4.405, 15.107], [8.526, 7.943, 21.834], [9.522, 0.912, 23.609], [5.007, 5.48, 17.224], [0.604, 1.007, 20.197], [6.11, 0.914, 22.862], [8.308, 2.662, 23.956], [3.166, 7.913, 23.793], [7.0, 6.167, 22.236], [9.972, 9.566, 19.027], [3.521, 1.418, 19.925], [1.837, 9.658, 23.835], [4.117, 7.952, 21.974], [7.0, 2.664, 22.237], [5.262, 2.41, 19.392], [8.306, 6.157, 23.952], [7.77, 6.147, 20.232], [0.411, 0.772, 14.033], [6.755, 6.992, 14.677], [7.83, 0.688, 17.936], [9.524, 4.413, 23.596], [0.504, 7.832, 20.581], [8.731, 2.484, 17.0], [3.162, 0.91, 23.782], [0.085, 2.655, 22.893], [10.193, 1.266, 16.68], [7.0, 9.664, 22.24], [8.503, 4.24, 21.751], [2.594, 6.2, 21.989], [8.306, 9.658, 23.962], [0.084, 6.16, 22.896], [0.084, 9.658, 22.904], [6.11, 7.914, 22.863], [0.797, 4.408, 24.669], [4.077, 4.481, 21.933], [4.047, 0.91, 21.993], [6.865, 9.346, 17.933], [9.148, 4.54, 19.756], [4.551, 3.923, 16.13], [5.632, 7.702, 18.835], [9.522, 7.913, 23.605], [9.078, 7.837, 19.754], [3.164, 4.414, 23.781], [4.939, 2.501, 17.445], [8.054, 7.642, 17.876], [2.51, 9.825, 21.913], [7.02, 1.893, 20.223], [3.049, 4.431, 20.172], [6.319, 5.796, 18.647], [5.05, 9.69, 21.424], [0.797, 0.913, 24.678], [8.915, 0.769, 19.761], [2.426, 6.477, 18.307], [7.884, 4.614, 17.898], [9.301, 2.672, 19.039], [1.836, 2.66, 23.829], [0.796, 7.907, 24.676], [7.584, 9.493, 20.01], [1.394, 9.593, 20.08], [2.097, 9.426, 18.236], [10.192, 6.106, 18.9], [2.55, 2.617, 21.988], [2.648, 4.109, 15.565], [5.7, 4.295, 19.724], [4.643, 9.09, 12.257], [7.693, 2.225, 15.32], [8.379, 5.847, 15.779], [1.466, 7.159, 15.496], [1.639, 3.317, 18.015], [1.328, 5.234, 16.93], [6.316, 5.461, 12.665], [10.222, 8.01, 12.352], [2.945, 3.155, 12.15], [0.609, 9.692, 16.32], [8.653, 5.289, 13.379], [9.996, 4.011, 16.204], [1.149, 2.4, 15.474], [2.682, 5.377, 12.101], [9.037, 8.292, 14.685], [3.069, 8.017, 20.21], [3.063, 0.517, 12.629], [4.441, 0.185, 15.738]]}, "structure_after_r2SCAN": {"cell_angstrom": [10.5, 10.5, 30.0], "elements": "O O Si O Si Si Si O O O O Si O O O O O O O Si O Si O Si O Si Si O O Si O Si O O O O O Si O O Si O Si Si O O Si O O O O Si Si O O O Si O Si O O O O O O O O Si O Si Si O O O O O Hf O O Hf Hf Hf O O Hf O O O O O Hf O O Hf Hf Hf Hf O O O O O Hf O Hf O O O Hf O O O O O O O Hf Hf Hf Hf Hf O Hf Hf O O O O O O Hf O O Hf O O O Hf O O Hf O O O O O O O Nd O O Dy Nd Nd O Nd O O Dy Nd O O O Nd", "tags": "10101110010010010110101010010010010000111011101000000100111001110110001011212111111121122221121212111121122121122222111111212111111121111221111111111111111111111111", "positions_angstrom": [[3.368, 1.281, 10.142], [4.858, 1.587, 7.79], [5.072, 6.914, 9.666], [4.294, 5.002, 6.869], [10.359, 1.326, 12.638], [2.536, 1.485, 11.531], [3.095, 9.131, 12.542], [9.667, 4.363, 6.273], [8.791, 8.791, 8.416], [10.448, 2.887, 13.265], [9.619, 6.216, 7.936], [8.195, 3.984, 6.894], [4.51, 6.037, 10.892], [8.882, 0.385, 5.322], [7.023, 5.058, 6.538], [9.518, 3.722, 10.998], [2.601, 3.229, 6.057], [0.907, 1.274, 11.382], [7.396, 2.348, 10.313], [2.325, 1.642, 6.158], [2.037, 8.186, 11.808], [7.65, 1.052, 6.168], [3.549, 6.101, 13.69], [9.894, 7.629, 8.673], [6.714, 9.136, 15.498], [5.708, 5.776, 7.126], [1.197, 8.036, 6.397], [0.482, 5.412, 12.4], [0.794, 8.129, 7.994], [0.125, 5.529, 6.843], [6.03, 8.077, 10.328], [8.999, 10.402, 8.422], [2.305, 1.253, 7.761], [4.928, 1.968, 14.51], [0.942, 1.291, 5.415], [7.701, 0.554, 7.72], [5.988, 5.991, 8.713], [3.509, 1.893, 8.668], [6.608, 0.026, 11.152], [7.274, 8.613, 12.729], [6.386, 2.629, 14.139], [0.524, 9.231, 5.544], [6.15, 9.055, 11.61], [7.488, 8.246, 14.354], [3.84, 7.516, 16.0], [8.339, 3.732, 8.491], [2.922, 7.154, 14.731], [3.242, 3.494, 8.677], [4.696, 9.592, 7.234], [5.389, 7.23, 6.464], [7.774, 2.646, 6.115], [4.857, 0.524, 6.532], [4.173, 8.086, 7.141], [7.37, 5.056, 10.682], [3.883, 7.493, 8.635], [3.593, 0.827, 5.549], [8.119, 3.792, 10.097], [4.809, 9.57, 17.61], [9.826, 4.251, 12.51], [1.544, 5.079, 7.503], [6.196, 0.616, 5.634], [8.803, 1.058, 12.295], [6.509, 3.035, 12.63], [9.992, 7.444, 10.263], [0.556, 6.672, 5.776], [9.036, 0.337, 9.955], [2.859, 8.748, 14.139], [10.387, 0.167, 5.902], [2.803, 8.039, 6.281], [2.924, 4.26, 7.272], [7.909, 0.981, 10.938], [10.269, 0.291, 7.512], [4.815, 2.18, 21.24], [8.403, 0.328, 21.503], [5.921, 3.944, 22.528], [0.348, 3.892, 20.181], [1.646, 5.69, 23.505], [4.906, 5.771, 21.027], [2.298, 0.412, 15.804], [1.48, 5.651, 19.798], [3.576, 7.771, 17.949], [1.586, 2.303, 19.526], [6.166, 4.123, 14.9], [8.338, 7.483, 21.515], [9.331, 0.442, 23.282], [4.866, 5.08, 16.979], [0.434, 0.561, 19.876], [5.92, 0.443, 22.535], [8.117, 2.191, 23.629], [2.976, 7.442, 23.466], [6.809, 5.696, 21.91], [9.776, 9.111, 18.772], [3.318, 0.962, 19.593], [1.646, 9.187, 23.508], [3.929, 7.479, 21.649], [6.81, 2.193, 21.91], [5.09, 1.886, 19.072], [8.115, 5.686, 23.625], [7.6, 5.691, 19.95], [0.355, 0.372, 13.83], [6.836, 6.767, 14.426], [7.65, 0.274, 17.659], [9.333, 3.942, 23.27], [0.322, 7.359, 20.274], [8.577, 2.019, 16.71], [2.972, 0.44, 23.456], [-0.105, 2.184, 22.566], [10.049, 0.837, 16.403], [6.81, 9.194, 21.913], [8.316, 3.766, 21.424], [2.426, 5.735, 21.666], [8.115, 9.188, 23.636], [-0.106, 5.689, 22.569], [-0.106, 9.188, 22.578], [5.919, 7.444, 22.537], [0.606, 3.937, 24.342], [3.889, 3.989, 21.588], [3.843, 0.435, 21.673], [6.692, 8.91, 17.664], [8.968, 4.083, 19.432], [4.38, 3.552, 15.874], [5.442, 7.3, 18.58], [9.332, 7.442, 23.278], [8.911, 7.379, 19.445], [2.974, 3.944, 23.454], [4.743, 2.06, 17.131], [7.859, 7.176, 17.573], [2.311, 9.356, 21.592], [6.863, 1.444, 19.924], [2.857, 3.97, 19.836], [6.053, 5.35, 18.491], [4.858, 9.221, 21.101], [0.606, 0.442, 24.352], [8.754, 0.328, 19.458], [2.272, 6.046, 18.011], [7.614, 4.168, 17.703], [9.15, 2.223, 18.742], [1.645, 2.189, 23.503], [0.605, 7.436, 24.35], [7.398, 9.048, 19.713], [1.2, 9.135, 19.737], [1.89, 8.98, 17.884], [10.014, 5.654, 18.558], [2.361, 2.162, 21.661], [2.499, 3.842, 15.348], [5.456, 3.77, 19.464], [4.714, 8.939, 12.365], [7.529, 1.908, 15.02], [8.113, 5.392, 15.717], [1.377, 6.864, 15.202], [1.434, 2.918, 17.665], [1.098, 4.947, 16.605], [6.324, 5.311, 12.572], [10.346, 7.647, 12.363], [2.833, 2.93, 12.138], [0.605, 9.373, 15.832], [8.667, 4.955, 13.388], [9.779, 3.643, 16.042], [1.07, 2.082, 15.362], [2.671, 5.112, 11.838], [9.119, 8.168, 14.535], [2.875, 7.585, 19.894], [2.99, 0.245, 12.496], [4.4, -0.09, 15.492]]}, "notes_on_the_results": {"known_limit": "Where our DFT code holds a lanthanide's 4f shell in the core, it uses pslibrary's PAW files with an added f projector. That projector was set by agreement with VASP, so a repeat in VASP isn't wholly independent. "}, "run_times": ["melt and quench of 2 cells with the learned potential PET-MAD, 64 runs (164 atoms): 2,217 to 6,336 s each on 4 vCPUs (AMD EPYC, Intel Xeon).", "r²SCAN relaxation in our DFT code, 128 runs (164 atoms): 153 to 1,060 s each on 16 vCPUs (AMD EPYC, Intel Xeon).", "HSE06 single point in our DFT code, 4 runs (164 atoms): 430 to 1,171 s each on 16 vCPUs (AMD EPYC, Intel Xeon)."]}